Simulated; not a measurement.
{"material": "amorphous SiO₂/largely crystalline HfO₂ with an oxide layer of 75% Sn and 25% Mo", "family": "dipole layers between amorphous silica and largely crystalline hafnia", "design": {"dopant": "Sn", "codopant": "Mo", "share": 25}, "added_cations_1e14_per_cm2": {"Mo": 1.81, "Sn": 5.44}, "method": "Learned potentials made this structure. NEP89 quenched the two films, and PET-MAD relaxed them, and then, with every mass set to 25 u, melted the middle of the stack at 5000 K, held it at 3200 K for 4.5 ps, cooled it to 1400 K in 9 ps and then to 100 K, and relaxed it. r²SCAN at 500 eV (PAW, Γ point, dipole correction) then relaxed it for up to 12 steps, towards 0.12 eV/Å. Atoms tagged 0 stayed where the potentials put them, and those tagged 2 moved as one body. The undoped stacks' and crystalline oxides' values were calculated beforehand in the DFT code, with the same PAW files. A threshold shift is the vacuum step of a blank, which is the same stack with a layer of HfO₂, less this stack's.", "check_against_measurements": "This method missed its check: for six elements, differences between mean shifts were 0.32 V off, where 0.25 was allowed and predicting no change gives 0.44. That supports a large change's direction, and not its size. The other quantities are unchecked. No measured shift was compared for Mo. No measured shift was compared for Sn.", "limits": "There is no silicon channel, gate metal or fixed charge, and the layer was put at the interface by hand. The potentials have no explicit long-range electrostatics. PET-MAD's energies favour large dipoles more than r²SCAN's do, so it probably exaggerates differences between layers. The slab's free faces can set its gap. The melt's height is fixed by an assumed volume for each oxide, which the added thickness mostly repeats.", "note": "This is one small glass. Its step scatters from glass to glass by 0.6 to 1.2 V, depending on the layer, so only the mean of many is a prediction. A state's shares are as the DFT code divides it among the atoms, and another division would give other shares.", "zero_of_the_shifts": "The blank only adds HfO₂ to HfO₂, which should shift nothing, yet its vacuum step lies 0.26 ± 0.05 V from that of the stack with no layer, for an unknown cause. So the zero of these shifts is unsure by about that much, and those from the blank were mostly more negative than the measured ones. This layer's mean shift is negative from the blank and positive from the stack with no layer, so the calculation doesn't show which way it moves a threshold.", "threshold_shift_of_all_cells_V": {"mean": -0.128, "standard_error": 0.074, "cells": 120, "mean_from_the_stack_with_no_layer": 0.146}, "r2SCAN": {"vacuum_step_hafnia_less_silica_eV": -0.188, "slab_gap_eV": 2.166, "highest_filled_state_shares": {"Si": 0.0, "O": 0.6, "Hf": 0.02, "Sn": 0.35, "Mo": 0.03}, "lowest_empty_state_shares": {"Si": 0.01, "O": 0.4, "Hf": 0.01, "Sn": 0.07, "Mo": 0.51}, "threshold_shift_V": -1.285, "largest_force_left_eV_per_angstrom": 1.027, "dopants": {"Mo": {"effective_coordination_number": 3.88, "oxygen_bond_angstrom": 1.774, "share_of_its_oxygens_on_Si": 0.25, "share_of_its_oxygens_on_Hf": 0.12}, "Sn": {"effective_coordination_number": 4.47, "oxygen_bond_angstrom": 2.059, "share_of_its_oxygens_on_Si": 0.18, "share_of_its_oxygens_on_Hf": 0.45}}, "Si_O_Si_bridges": 44, "oxygens_on_one_Si": 8, "O_O_bonds": 1}, "structure_from_the_learned_potentials": {"cell_angstrom": [10.5, 10.5, 30.0], "elements": "Si Si O O O O O Si O O Si O O O Si O O O Si O O Si Si O O O O Si O O O O Si O Si O Si O Si O O O O O Si O Si Si Si O O Si Si O O O O O O Si O O O O O Si O Si Si O Si O O O O Hf O Hf Hf Hf O O O O O O Hf Hf Hf O O O Hf Hf Hf O O O O O Hf O O O O Hf Hf O O Hf O Hf O O O Hf Hf O O O Hf Hf O O Hf O Hf Hf O Hf O Hf O O O O O O O O O O O O Sn O Mo O O O Mo O Sn O O O O Sn O Sn O O O O O Sn O Sn O O", "tags": "00011101010000001100100100011011000111101101111110000000010110110001011022212212211211211212211211212222111122221212121212111122212211111111222211111111111111111111111111", "positions_angstrom": [[7.484, 8.54, 6.338], [7.099, 0.85, 6.327], [1.597, 6.34, 5.996], [5.158, 0.611, 12.204], [5.255, 4.295, 12.309], [1.13, 6.28, 10.722], [4.735, 9.194, 9.005], [1.901, 9.05, 11.74], [6.748, 2.186, 5.46], [9.944, 1.248, 11.404], [2.865, 2.581, 6.463], [6.34, 3.605, 7.571], [8.898, 7.745, 6.385], [1.711, 3.65, 6.026], [1.023, 4.974, 6.638], [5.766, 0.5, 7.226], [2.889, 5.245, 12.394], [7.672, 4.72, 12.243], [5.43, 6.338, 6.102], [4.28, 2.982, 5.823], [6.62, 2.471, 11.001], [6.027, 9.98, 8.477], [9.657, 0.68, 8.157], [10.478, 4.083, 15.612], [5.428, 6.012, 7.717], [2.886, 7.628, 7.953], [1.308, 4.886, 8.24], [3.677, 3.947, 11.967], [0.03, 3.866, 10.862], [9.919, 5.189, 6.446], [6.603, 0.182, 9.836], [0.605, 5.642, 13.447], [6.574, 5.019, 8.354], [10.076, 2.051, 8.951], [5.82, 3.424, 6.03], [1.767, 1.915, 10.318], [5.712, 1.156, 10.768], [3.323, 2.504, 12.633], [1.593, 6.202, 12.3], [6.456, 7.503, 5.672], [4.338, 1.383, 9.944], [9.754, 4.689, 9.9], [7.07, 8.876, 7.886], [2.038, 7.733, 12.674], [6.594, 4.058, 11.294], [6.389, 4.856, 9.922], [0.93, 5.226, 15.031], [3.691, 0.923, 12.865], [9.605, 10.193, 11.009], [3.097, 2.569, 8.063], [2.08, 8.963, 5.867], [1.762, 10.338, 6.697], [2.645, 7.499, 6.348], [8.332, 1.097, 7.347], [2.472, 10.2, 8.141], [7.482, 9.965, 5.526], [10.321, 6.966, 8.396], [2.599, 8.72, 10.34], [4.007, 6.961, 5.659], [0.453, 5.748, 9.355], [2.574, 10.383, 12.353], [2.395, 1.121, 5.942], [9.448, 10.106, 9.385], [3.559, 3.806, 10.359], [0.201, 0.15, 7.026], [9.241, 6.435, 7.275], [7.943, 5.784, 7.966], [0.192, 2.286, 10.397], [3.154, 8.936, 8.875], [0.327, 9.279, 11.504], [3.146, 2.417, 9.63], [5.884, 4.93, 5.374], [5.648, 4.258, 22.609], [5.65, 7.759, 22.603], [8.175, 0.765, 22.804], [0.174, 7.77, 20.459], [8.172, 7.763, 22.8], [4.391, 0.759, 24.187], [5.407, 0.823, 20.514], [9.641, 4.261, 24.199], [2.921, 7.756, 22.794], [4.25, 2.692, 20.555], [4.077, 4.345, 18.333], [0.4, 0.772, 22.605], [2.451, 4.678, 15.107], [1.562, 6.069, 20.904], [4.392, 4.257, 24.192], [8.057, 2.407, 19.128], [2.901, 9.635, 19.294], [5.681, 2.511, 24.566], [9.254, 0.69, 18.968], [0.397, 4.259, 22.616], [9.641, 7.762, 24.188], [8.064, 6.018, 19.244], [0.177, 4.277, 20.424], [3.242, 2.505, 24.621], [1.555, 9.435, 20.913], [9.369, 4.393, 18.706], [0.433, 9.514, 24.55], [9.529, 9.454, 20.726], [1.809, 9.51, 23.082], [0.399, 7.758, 22.605], [2.925, 0.762, 22.796], [3.242, 9.507, 24.608], [9.522, 6.022, 20.67], [0.122, 0.764, 20.482], [5.527, 4.263, 20.47], [6.637, 9.713, 14.235], [8.491, 6.017, 24.62], [9.644, 0.763, 24.19], [5.652, 0.769, 22.607], [1.805, 2.509, 23.095], [1.469, 7.705, 18.827], [5.681, 9.51, 24.554], [7.724, 4.196, 14.909], [7.057, 6.011, 23.092], [2.737, 2.475, 19.205], [8.173, 4.262, 22.812], [4.301, 5.882, 20.618], [3.243, 6.012, 24.618], [5.381, 7.782, 20.539], [7.06, 9.514, 23.091], [1.543, 2.532, 20.944], [0.229, 9.132, 16.524], [8.056, 9.576, 19.249], [6.78, 2.529, 20.951], [4.39, 7.756, 24.182], [1.805, 6.006, 23.094], [8.494, 9.512, 24.618], [2.855, 6.018, 19.213], [0.432, 6.014, 24.566], [7.057, 2.513, 23.097], [4.312, 9.578, 20.823], [0.595, 6.603, 15.905], [6.816, 9.469, 20.934], [6.857, 4.317, 18.992], [6.82, 6.047, 20.95], [9.278, 7.786, 18.821], [4.912, 2.998, 15.711], [1.524, 0.783, 19.073], [8.493, 2.512, 24.626], [5.681, 6.01, 24.559], [0.433, 2.509, 24.569], [2.922, 4.258, 22.81], [1.832, 8.017, 16.787], [4.028, 0.795, 19.03], [7.646, 8.683, 13.372], [6.677, 7.218, 13.018], [8.114, 2.524, 17.179], [6.766, 0.742, 19.058], [4.171, 1.421, 16.093], [3.703, 0.68, 14.463], [6.607, 5.306, 13.873], [6.65, 7.729, 18.947], [5.231, 5.856, 15.16], [2.843, 2.045, 17.073], [8.332, 9.619, 11.874], [3.999, 4.826, 16.329], [9.543, 2.578, 20.588], [8.78, 4.212, 16.557], [5.397, 0.408, 16.733], [3.072, 9.488, 17.166], [3.079, 6.444, 17.125], [3.959, 7.834, 19.119], [7.764, 9.188, 17.123], [5.756, 8.49, 16.933], [8.252, 6.163, 17.006], [9.232, 7.898, 16.643], [1.635, 4.268, 19.015], [8.829, 8.076, 14.521]]}, "structure_after_r2SCAN": {"cell_angstrom": [10.5, 10.5, 30.0], "elements": "Si Si O O O O O Si O O Si O O O Si O O O Si O O Si Si O O O O Si O O O O Si O Si O Si O Si O O O O O Si O Si Si Si O O Si Si O O O O O O Si O O O O O Si O Si Si O Si O O O O Hf O Hf Hf Hf O O O O O O Hf Hf Hf O O O Hf Hf Hf O O O O O Hf O O O O Hf Hf O O Hf O Hf O O O Hf Hf O O O Hf Hf O O Hf O Hf Hf O Hf O Hf O O O O O O O O O O O O Sn O Mo O O O Mo O Sn O O O O Sn O Sn O O O O O Sn O Sn O O", "tags": "00011101010000001100100100011011000111101101111110000000010110110001011022212212211211211212211211212222111122221212121212111122212211111111222211111111111111111111111111", "positions_angstrom": [[7.484, 8.54, 6.338], [7.099, 0.85, 6.327], [1.597, 6.34, 5.996], [5.244, 0.666, 12.221], [5.334, 4.32, 12.258], [1.136, 6.37, 10.717], [4.735, 9.194, 9.005], [2.001, 9.172, 11.785], [6.748, 2.186, 5.46], [10.001, 1.335, 11.403], [2.865, 2.581, 6.463], [6.34, 3.605, 7.571], [8.898, 7.745, 6.385], [1.711, 3.65, 6.026], [1.023, 4.974, 6.638], [5.766, 0.5, 7.226], [2.975, 5.305, 12.208], [7.823, 4.441, 12.247], [5.43, 6.338, 6.102], [4.28, 2.982, 5.823], [6.637, 2.467, 10.875], [6.027, 9.98, 8.477], [9.657, 0.68, 8.157], [11.346, 4.548, 15.985], [5.428, 6.012, 7.717], [2.886, 7.628, 7.953], [1.308, 4.886, 8.24], [3.785, 3.991, 11.915], [0.108, 3.92, 10.822], [9.919, 5.189, 6.446], [6.626, 0.155, 9.826], [0.861, 5.822, 13.522], [6.574, 5.019, 8.354], [10.076, 2.051, 8.951], [5.82, 3.424, 6.03], [1.805, 1.948, 10.304], [5.74, 1.143, 10.751], [3.394, 2.57, 12.613], [1.733, 6.304, 12.259], [6.456, 7.503, 5.672], [4.348, 1.322, 9.936], [9.771, 4.738, 9.907], [7.07, 8.876, 7.886], [2.21, 7.82, 12.636], [6.627, 4.022, 11.289], [6.492, 4.886, 9.934], [1.504, 5.686, 15.061], [3.811, 1.02, 12.937], [9.701, 10.282, 11.027], [3.097, 2.569, 8.063], [2.08, 8.963, 5.867], [1.762, 10.338, 6.697], [2.645, 7.499, 6.348], [8.332, 1.097, 7.347], [2.472, 10.2, 8.141], [7.482, 9.965, 5.526], [10.321, 6.966, 8.396], [2.606, 8.834, 10.347], [4.007, 6.961, 5.659], [0.477, 5.778, 9.363], [2.683, 10.465, 12.461], [2.395, 1.121, 5.942], [9.509, 10.122, 9.409], [3.675, 3.786, 10.304], [0.201, 0.15, 7.026], [9.241, 6.435, 7.275], [7.943, 5.784, 7.966], [0.24, 2.339, 10.369], [3.154, 8.936, 8.875], [0.416, 9.392, 11.582], [3.201, 2.406, 9.626], [5.884, 4.93, 5.374], [6.448, 4.813, 22.625], [6.451, 8.314, 22.618], [8.976, 1.32, 22.819], [0.973, 8.316, 20.466], [8.973, 8.318, 22.816], [5.192, 1.314, 24.202], [6.174, 1.364, 20.514], [10.442, 4.816, 24.214], [3.722, 8.31, 22.809], [5.047, 3.25, 20.509], [4.703, 4.764, 18.173], [1.201, 1.326, 22.621], [3.063, 5.287, 14.905], [2.369, 6.65, 20.882], [5.193, 4.812, 24.208], [8.813, 2.93, 19.163], [3.665, 10.169, 19.302], [6.482, 3.066, 24.582], [10.021, 1.254, 18.98], [1.197, 4.814, 22.631], [10.442, 8.317, 24.203], [8.824, 6.582, 19.289], [0.95, 4.824, 20.464], [4.042, 3.06, 24.637], [2.35, 9.954, 20.919], [10.106, 4.916, 18.766], [1.233, 10.068, 24.565], [10.311, 9.996, 20.728], [2.61, 10.064, 23.098], [1.2, 8.312, 22.62], [3.726, 1.317, 22.812], [4.043, 10.062, 24.623], [10.304, 6.584, 20.695], [0.894, 1.316, 20.514], [6.332, 4.796, 20.537], [6.793, 9.52, 14.304], [9.292, 6.572, 24.636], [10.445, 1.318, 24.206], [6.452, 1.324, 22.623], [2.606, 3.064, 23.111], [2.246, 8.249, 18.781], [6.481, 10.065, 24.57], [8.892, 4.924, 14.828], [7.858, 6.566, 23.107], [3.498, 3.024, 19.194], [8.973, 4.817, 22.828], [5.085, 6.385, 20.502], [4.043, 6.567, 24.634], [6.15, 8.326, 20.546], [7.86, 10.068, 23.106], [2.332, 3.086, 20.951], [0.947, 9.65, 16.462], [8.834, 10.113, 19.272], [7.576, 3.058, 20.954], [5.19, 8.311, 24.197], [2.605, 6.561, 23.11], [9.294, 10.067, 24.634], [3.615, 6.55, 19.143], [1.232, 6.568, 24.582], [7.858, 3.068, 23.113], [5.083, 10.121, 20.807], [1.244, 7.151, 15.814], [7.594, 10.023, 20.947], [7.595, 4.902, 19.024], [7.594, 6.606, 20.986], [10.075, 8.334, 18.804], [5.212, 3.217, 15.516], [2.291, 1.304, 19.123], [9.294, 3.066, 24.641], [6.481, 6.565, 24.574], [1.234, 3.064, 24.585], [3.722, 4.813, 22.825], [2.551, 8.544, 16.739], [4.799, 1.332, 18.997], [8.027, 8.769, 13.42], [7.449, 7.152, 12.963], [8.714, 3.109, 17.204], [7.525, 1.261, 19.056], [4.577, 1.635, 16.125], [3.957, 0.878, 14.536], [7.262, 5.322, 13.912], [7.454, 8.293, 18.994], [5.956, 6.0, 15.161], [3.365, 2.458, 17.114], [8.408, 9.772, 11.886], [4.522, 5.154, 16.219], [10.318, 3.126, 20.62], [9.54, 4.752, 16.68], [6.068, 0.851, 16.584], [3.764, 10.082, 17.097], [3.768, 6.933, 17.027], [4.746, 8.383, 19.074], [8.512, 9.734, 17.115], [6.51, 9.076, 16.923], [8.978, 6.694, 17.068], [9.95, 8.413, 16.632], [2.372, 4.823, 19.041], [9.34, 8.516, 14.541]]}, "run_times": ["melt and quench of 2 cells with the learned potential PET-MAD, 64 runs (170 atoms): 3,435 to 5,877 s each on 4 vCPUs (AMD EPYC, Intel Xeon).", "r²SCAN relaxation, 128 runs (170 atoms): 149 to 1,060 s each on 16 vCPUs (AMD EPYC, Intel Xeon).", "HSE06 single point, 3 runs (170 atoms): 478 to 799 s each on 16 vCPUs (AMD EPYC, Intel Xeon)."]}